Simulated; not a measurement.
{"formula": "Gd4Zr3O12", "space_group": "P-1", "property": "vacancy", "of": {"defect": "Zr vacancy", "site": ["Zr", "2i", 0.1525, 0.601, 0.3321], "charge": 0}, "method": {"name": "r²SCAN supercell, relaxed in a fixed cell", "program": "dft", "known_error": "In 25 pure metals the vacancy's energy was 0.3 eV from the measured one on average and up to 1.1 eV off, and five vacancies other than O's in compounds with a gap were 0.2 to 1.1 eV too low; no alloy or metallic compound was checked, and of magnetic compounds only two oxides, whose O vacancies were 0.3 and 0.9 eV too high."}, "notes": ["It is in an antiferromagnetic supercell of 114 atoms that repeats every 9.8 Å.", "In the compound the chemical potential of Zr is at most its element's, and wherever it is lower, the vacancy costs less by as much.", "Only the neutral defect was calculated, though in a crystal with a gap a charged one may cost less.", "An element's sites are numbered in the order in which the structure lists them.", "The remaining notes are on the crystal's structure and ground state.", "The gap in r²SCAN is typically 20 to 30% too narrow, by our tests.", "r²SCAN can choose the wrong magnetic order, or give one to a crystal that really has none."], "caution": "Some of these results are doubtful; see the notes after them.", "values": {"formation_energy_with_its_atom_put_in_its_element_eV": 15.34, "the_same_with_no_atom_moved_eV": 18.16, "element_as": "ω-Zr (space group P6/mmm, lower in r²SCAN than its usual form)", "change_of_net_moment_muB": 2.0}, "structure": {"cell": {"a": 6.37, "b": 6.435, "c": 6.637, "alpha": 99.89, "beta": 98.14, "gamma": 99.84}, "sites": [["Gd", "2i", 0.3005, 0.1345, 0.6091], ["Gd", "2i", 0.3849, 0.6997, 0.8665], ["Zr", "1a", 0, 0, 0], ["Zr", "2i", 0.1525, 0.601, 0.3321], ["O", "2i", 0.0153, 0.6805, 0.8766], ["O", "2i", 0.0785, 0.9069, 0.2991], ["O", "2i", 0.1688, 0.4316, 0.5743], ["O", "2i", 0.312, 0.0637, 0.9406], ["O", "2i", 0.4077, 0.8094, 0.5629], ["O", "2i", 0.4126, 0.5841, 0.1814]], "relaxed_in": "r²SCAN", "starting_structure": "a guess, made by putting other elements into another crystal's structure, and relaxing or resizing it with learned potentials"}, "ground_state": {"method": "r²SCAN", "program": "dft", "energy_above_hull_meV_per_atom": 0, "magnetic_order": "antiferromagnetic", "kind_of_order_is_decided_in_this_method": false}, "notes_on_the_results": {"notes": ["Of the sites that DFT relaxed, the cheapest is Zr2.", "Relaxing moves the nearest atoms: 6 O by between 1.50 Å inwards and 0.43 Å outwards. That counts only the distance from the site, and the whole move is up to 2.05 Å. The distances that shorten by 0.4 Å or more, to under 3.6 Å, are 1 O–O from 2.89 to 1.24 Å, 1 Gd–O from 5.13 to 3.38 Å, 1 Gd–O from 3.99 to 3.46 Å, 1 O–O from 4.17 to 2.44 Å, 1 O–O from 2.97 to 2.54 Å and 1 O–O from 3.68 to 2.92 Å.", "The crystal's gap in r²SCAN is 4.46 eV, and the vacancy leaves 2.0 empty states in it, about 1.4 eV above the valence band. Further empty levels lie down to about 0.2 eV under the conduction band, and its filled levels lie up to about 0.3 eV above the valence band.", "Many real oxides, nitrides and halides trap a hole on one or two anions beside a cation's vacancy, and a functional without exact exchange tends to spread it. So such a vacancy's empty levels may lie much deeper in the gap, and nothing here shows that it is a shallow acceptor.", "A learned potential (PET-OMat) gave DFT its first guesses. It also pushed the atoms around this vacancy to look for other minima, and the lowest that it reached in that way led DFT to a higher form. 19 further starting structures for DFT had a new bond or two between the vacancy's anions, or one anion moved into the empty site. One of the second kind gave the lowest form. Also relaxed: Zr2 from a starting structure with bonded anions, 0.28 eV higher (its largest move is O's 1.64 Å, its shortest new contact is O–O at 1.24 Å and its highest filled level lies about 0.4 eV above the valence band); Zr2 from a starting structure with bonded anions, 0.38 eV higher (its largest move is O's 1.10 Å and its shortest new contact is O–O at 1.33 Å); Zr2 from a pushed guess, 0.45 eV higher (its largest move is O's 1.11 Å and its shortest new contact is O–O at 1.33 Å); Zr2 from a starting structure with an anion in the empty site, 0.57 eV higher; Zr2 from a starting structure with an anion in the empty site, 0.60 eV higher; Zr2 from a starting structure with bonded anions, 0.63 eV higher; Zr1 from a starting structure with bonded anions, 0.63 eV higher; Zr1 from a starting structure with bonded anions, 0.70 eV higher; Zr2 from a starting structure with bonded anions, 0.83 eV higher; Zr1 from a starting structure with an anion in the empty site, 0.84 eV higher; Zr2 from a starting structure with an anion in the empty site, 0.86 eV higher; Zr2 from a starting structure with bonded anions, 0.88 eV higher; and 10 more.", "The remaining notes are on the crystal's structure and ground state.", "Learned potentials relaxed some other structures of this formula and put them higher, and DFT didn't calculate them, so one may still be lower.", "The magnetic order is undecided, since the lowest states are too close to rank with confidence."]}, "run_times": {"this_property": ["The learned potential PET-OMat, relaxations of a supercell with a vacancy (113 atoms, 2 defect positions): 2.1 min on 16 vCPUs (AMD EPYC).", "r²SCAN relaxation in a fixed cell, 25 runs (6 k-points, spin-polarised): from 2.3 min (113 atoms, 10 steps) to 9.4 min (113 atoms, 21 steps) on 16 vCPUs (AMD EPYC), summing to 2.6 h.", "r²SCAN single point, 6 runs (spin-polarised): from 28 s (38 atoms, 18 k-points) to 3.4 min (113 atoms, 6 k-points) on 16 vCPUs (AMD EPYC), summing to 11 min.", "Together these used 44 vCPU-hours.", "Its runs, timed or not, include those on the perfect crystal, but not any shared ones behind its element's energy."]}}